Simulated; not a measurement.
{"formula": "YFe5Ga7", "space_group": "Imm2", "property": "Bader charges", "method": {"name": "r²SCAN, with Bader's analysis of the density", "program": "our DFT code", "known_error": "In our tests on over 100 crystals, our DFT code's and VASP's mean charges of an element differed by 0.01 e in the median, and by about 0.3 e at most, in perchlorates, where our DFT code's match a calculation with all the electrons."}, "notes": ["Sites are numbered by element in the order of the structure's list, and are given only where an element's atoms differ by 0.05 e or more.", "A Bader charge is not an oxidation state: in a salt it's usually smaller, and in an alloy it also counts how the atoms share the space.", "Our own script averages the atoms' charges, and gives any maximum of the density on a bond between two like atoms of a non-metal or metalloid to those atoms.", "Electrons between the atoms, as in an electride, count as an atom's unless the density has a maximum there.", "The remaining notes are on the crystal's structure and ground state.", "r²SCAN can give a metal moments that are too large, or that the real one lacks, and can choose the wrong order."], "structure": {"cell": {"a": 5.05, "b": 8.661, "c": 8.686}, "sites": [["Y", "2a", 0, 0, 0], ["Fe", "2b", 0, 0.5, 0.2618], ["Fe", "8e", 0.2481, 0.2498, 0.7534], ["Ga", "2a", 0, 0, 0.3405], ["Ga", "2a", 0, 0, 0.6696], ["Ga", "2b", 0, 0.5, 0.7338], ["Ga", "4d", 0, 0.2924, 0.4972], ["Ga", "4d", 0, 0.3418, 0.01]], "relaxed_in": "r²SCAN", "starting_structure": "a calculated one from the Alexandria database"}, "values": {"mean_charges_e": {"Y": 1.62, "Fe": -0.08, "Ga": -0.17}, "charges_of_unlike_sites_e": {"Fe1": -0.02, "Fe2": -0.09, "Ga1": -0.18, "Ga2": -0.14, "Ga3": -0.2, "Ga4": -0.24, "Ga5": -0.11}, "mean_basin_volumes_Å3": {"Y": 14.8, "Fe": 13.0, "Ga": 15.7}}, "ground_state": {"method": "r²SCAN", "program": "our DFT code", "energy_above_hull_meV_per_atom": 0, "magnetic_order": "ferromagnetic"}, "run_times": {"this_property": ["Our DFT code, r²SCAN single point with Bader charges (13 atoms, 576 k-points, spin-polarised): 79 s on 16 vCPUs (AMD EPYC)."]}}